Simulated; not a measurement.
{"formula": "MgPd9Bi2", "space_group": "P4/mmm", "property": "orbital make-up of the electronic states", "method": {"name": "r²SCAN, with Löwdin's projections of the states", "program": "our DFT code", "known_error": "In our tests on 61 crystals, our DFT code and VASP agreed within 0.05 eV on a centre and 1 point on a share nine times in ten, but another choice of orbitals often changes a share by 10 to 60% of itself, and typically moves a centre by 0.1 eV, or by 0.3 for an early metal's d and 0.7 for a metal's p."}, "notes": ["Our DFT code projects the states on free atoms' orbitals, made orthogonal by Löwdin's method, and our own script averages over energy, so counts and shares are approximate.", "A shell's centre is the mean energy of the middle 80% of its filled states, over all its element's atoms, and its marks are the means around their 10% and 90% points. Its count includes its share of the bonds, so a formally empty shell has one too.", "Energies are from the Fermi level, and states are counted down to −12 eV, or −17 for Bi 6s and Bi 6p. A shell may have gaps between its marks, so its centre is a mean and needn't be a level. Weight in a distant band can pull a mark far out, and the centre too.", "Densities of states are of both spins, and are converged to about 5%, except beside narrow peaks and in dips. Those at the Fermi level are averaged over about 0.1 eV, so beside a steep edge they take in its tail.", "The rest of the states lies in shells that aren't named, such as most elements' outer s, or in no orbital, as between the atoms. Most metals' empty p shells aren't projected on, so their neighbours' counts and shares take in part of that weight.", "These states are calculated without spin–orbit coupling, which would split Bi 6p."], "values": {"filled_shells": {"Pd 4d": {"electrons_per_atom": 9.4, "centre_eV": -2.6, "lower_mark_eV": -4.4, "upper_mark_eV": -0.9}, "Bi 6s": {"electrons_per_atom": 1.7, "centre_eV": -11.2, "lower_mark_eV": -12.6, "upper_mark_eV": -2.1}, "Bi 6p": {"electrons_per_atom": 2.9, "centre_eV": -4.61, "lower_mark_eV": -6.1, "upper_mark_eV": -1.5}}, "states_at_the_fermi_level_per_eV_per_atom": 0.23, "mean_states_per_eV_per_atom_in_ranges_from_the_fermi_level": {"−1.5 to 0 eV": 1.16, "−0.3 to 0 eV": 0.69, "0 to 0.3 eV": 0.16, "0 to 1.5 eV": 0.36}, "shares_at_the_fermi_level_percent": {"Pd 4d": 72, "Bi 6p": 12, "Bi 6s": 1, "the rest": 16}, "states_at_the_fermi_level_per_eV_per_atom_of_its_element": {"Pd 4d": 0.22, "Bi 6s": 0.016, "Bi 6p": 0.16}}, "structure": {"cell": {"a": 4.046, "c": 12.112}, "sites": [["Mg", "1a", 0, 0, 0], ["Pd", "1c", 0.5, 0.5, 0], ["Pd", "2e", 0, 0.5, 0.5], ["Pd", "2h", 0.5, 0.5, 0.3343], ["Pd", "4i", 0, 0.5, 0.1584], ["Bi", "2g", 0, 0, 0.322]], "relaxed_in": "r²SCAN", "starting_structure": "a calculated one from the Alexandria database"}, "ground_state": {"method": "r²SCAN", "program": "our DFT code", "energy_above_hull_meV_per_atom": 0, "magnetic_order": "none"}, "notes_on_the_results": {"notes": ["Within 1.5 eV of the Fermi level the density of states, per eV and atom and averaged over about 0.1 eV, is highest (2.15) at −1.45 eV. Within 1.5 eV of the Fermi level it is lowest (0.15) at +0.10 eV."]}, "run_times": {"this_property": ["Our DFT code, r²SCAN single point with density of states (12 atoms, 243 k-points, 1,536-point k-mesh for the density of states): 23 s on 16 vCPUs (AMD EPYC)."]}}